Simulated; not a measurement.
{"title": "Selective deposition: binding and first reactions of Ru(cymene)(chd) [(1,3-cyclohexadiene)(p-cymene)ruthenium] on bare Co(0001)", "notation": "A star marks what is bound to the surface. cymene is p-cymene and chd is 1,3-cyclohexadiene.", "series": [{"series": "Selective deposition: Ru(cymene)(chd) [(1,3-cyclohexadiene)(p-cymene)ruthenium] on each surface", "what_changes": "the surface"}, {"series": "Selective deposition: each precursor on bare Co(0001)", "what_changes": "the precursor"}], "method": {"slab": "The slab was cut from the bulk crystal, with 4 atomic layers. The lowest 2 are held at the bulk's places. Its pattern was then repeated in a wider cell. For this record DFT relaxed all but the 56 held atoms of the slab's 112 (Co₁₁₂), in a periodic cell of 13.03 by 13.03 Å at 120° (1.47 nm²) that is 27.5 Å high.", "dft": "Plane-wave PAW DFT in our DFT code, with a cutoff of 510 eV (around which the plane waves fade out), a 3×3 mesh of k-points shifted from Γ by 0.5 and 0.5 of a step, Gaussian smearing of 0.2 eV and a dipole correction. Each gas is one molecule in a box, at the same cutoff. Structures were converged on r²SCAN+rVV10's own forces, to 0.03 eV/Å unless a doubt says otherwise, by our optimiser, in which a learned potential only chooses the next point. Each energy is then a single point with a search for lower electronic states, magnetic ones included. That search keeps the slab's magnetic order.", "search_for_poses": "Poses of the whole molecule were proposed by the learned potential PET-MAD-S 1.6.0, the learned potential PET-OMat-S 1.0.0 and another learned potential, from 320 starts and by brief heating. DFT relaxed 7 of the lowest. The bound state is the lowest that stayed whole, of those and of the reactions' own starts, and a lower one may exist.", "search_for_reactions": "The sorts of reaction were chosen by rule, from the molecule's groups and the face's sites. Each was searched with the potential PET-OMat (PET-OMat-S 1.0, learned from PBE with spin), with D3(BJ) added, from many docked starts at a few sites of each kind and from the lowest poses, by climbing from half-made bonds and by driving them. DFT followed the likeliest paths of the likeliest sorts, going by their tops and by how firmly their products are held. A product is its own path's, and a lower one may lie at another site. A saddle has a negative curvature in DFT, and was followed down on both sides. No barrier was searched for between the gas, the bound state and a path's own start. A lower path, or another reaction altogether, may exist.", "warnings": "The optimiser's points go through the program's interface for dynamics, which can warn of a trajectory's energy whenever the search jumps to an unrelated structure. A real change of electronic state at a given structure shows against its single point, and is then listed as a doubt.", "states": "All of these are r²SCAN+rVV10's, unless a key names another method. An atom's number is its place in the cell, and a bonded neighbour is any atom within about 1.3 times the sum of the covalent radii, which at a saddle can be a mere contact. Energies count from the surface before the step, with any arriving gas far away. An imaginary wavenumber is from DFT's curvature along a direction that the optimiser's model gave, so its size is a lower limit. Atoms' moments are Hirshfeld's. Where a molecule has no bound empty level, its LUMO is a state of its box. A d band's centre is taken from 10 eV below the Fermi level to 5 eV above. The dipole is the whole cell's, and is positive where its positive end is on top. Lists of vibrations hold the other atoms still, and so can give a smaller imaginary one. Positions are those of the molecule and the atoms that hold it, with the vacuum along +z."}, "known_errors": ["This method's transition states missed our check against measurements: r²SCAN+rVV10 put 18 of 19, mostly of small molecules on silicon and metals, lower against the gas than experiments do, and was off by 0.38 eV on average (76% of their mean size, or 3.7 decades in a rate at 250 °C), and rev-vdW-DF2 by 0.30 eV (59%). A second check judged r²SCAN+rVV10's mean errors by pass marks that we fixed beforehand. Its measurements are mostly of small molecules, and its desorptions mostly of weakly bound ones, near 200 K. The 55 free-energy barriers to desorption from metals were 22% off, mostly too high, which passes, but is no better than guessing one value for all (rev-vdW-DF2 was 30% off, mostly too low, and misses). Without Au and Ag r²SCAN+rVV10's error is 32%, which would miss. The 31 on bare oxides and graphite were 18% off, which passes (rev-vdW-DF2 was 29% off, and misses). The 20 prefactors of desorption were 1.5 decades off, mostly too high, which only just passes, but is no better than guessing one value for all. The 16 free-energy barriers to a first reaction on metals were 26% off, mostly too low, which misses (rev-vdW-DF2 was 26% off, mostly too low, and misses). The 14 free-energy barriers to a layer's decomposition on metals were 51% off, mostly too high, which misses, and is no better than guessing one value for all (rev-vdW-DF2 was 50% off, and misses). The worst was four times too high, in a perfect layer that left its fragments no free site, and 3 more layers gave no value. The 10 chances that a precursor reacts at a collision were 4.2 decades off, too high in 8, which misses, and is no better than guessing one value for all (rev-vdW-DF2 was 4.0 decades off, too high in 8, and misses). About half of those references are our estimates from the dose that saturates a face, whereas the calculation is for its best site. The 12 chances that H₂ or CH₄ reacts at a collision with a metal were 1.6 decades off, too high in 12, which passes (rev-vdW-DF2 was 1.0 decades off, too high in 10, and passes). The 43 full layers' densities were 27% off, which misses. On metals the outcome was right for 42 of 43 molecules that react on heating, and 18 of 27 that leave whole, which misses. Another 5 of its slowest cases hadn't ended. No rate was checked for a precursor of Mo, Ru or Hf, on a native oxide, or for any precursor on a layer.", "In r²SCAN+rVV10, 39 bound states moved by 0.02 eV on average (1% of the binding), and by 0.2 eV at most. The tops of 34 fastest reactions moved by 0.11 eV (11% of the barrier): four were lower by 0.1 to 0.5 eV, and three were higher, the worst by 0.8 and 1.2 eV. Once a slower reaction's top fell by 0.5 eV, which made it the fastest. Both searches share their potentials and their rules for sites, so they can miss the same path.", "Four cases with cobalt's spin, three of them on its oxide, were repeated in VASP as r²SCAN+rVV10 single points. Of their 14 energies, 12 agree within 0.03 eV (by 1% of their mean size, on average). The other two are 0.4 and 1.1 eV higher in VASP (32% and 24%), which kept another spin in the first, and probably another electronic state in the second. Two repeats on the metal didn't finish.", "Outside the rates, energies are electronic ones, extrapolated to no smearing, with no zero-point, thermal or entropy terms and no spin–orbit coupling. They hold for this slab and coverage, and the slab's size wasn't varied for this case.", "The face is one ideal slab, without steps, defects or impurities other than any that its description names, and it carries one such molecule in each cell.", "These are calculated steps on ideal slabs, and no forecast of whether or where a film grows, even where the methods agree. A rule that we built on such steps called 22 of 50 published cases of selective deposition rightly (44%), where always saying “no selectivity” gets 25."], "doubts": ["Some of these results are doubtful; see the notes after them."], "binding": {"value": {"quantity": "adsorption energy, which is negative where it binds. With its sign turned it's the barrier to desorption, if none lies in the way of adsorption", "eV": {"r²SCAN+rVV10": -1.5, "optB88-vdW": -1.21, "rev-vdW-DF2": -1.15, "RPBE": 1.06}}, "relaxed_poses_above_the_lowest_in_r²SCAN+rVV10_eV": "0.00 (not taken as whole), 0.67, 0.88, 1.05, 1.10, 1.26, 1.56. These are the relaxations' own energies, before any search for a lower magnetic state.", "held_by": "3 bonds between its C and the face's Co", "shortest_distances_Å": {"its C to the face's Co": 2.21}, "its_most_stretched_bond": "C–H, by 6%", "states": {"the surface alone": {"bonded_neighbours_Å": {"Co85": "9 Co at 2.39 to 2.46"}, "bader_charges_e": {"Co85": -0.02}, "moments_muB": {"cell": 200.28, "Co85": 1.8}, "work_function_eV": 5.1, "d_band_centres_from_the_fermi_level_eV": {"Co85": -1.72}, "cell's_moment_by_method_muB": {"r²SCAN+rVV10": 200.3, "rev-vdW-DF2": 186.0, "optB88-vdW": 185.2, "RPBE": 188.1}, "dipole_e_Å": 0.04}, "the free molecule": {"bonded_neighbours_Å": {"Ru113": "10 C at 2.12 to 2.25", "C141": "H149 1.08, C142 1.43, C140 1.43, Ru113 2.12", "H149": "C141 1.08"}, "bader_charges_e": {"Ru113": 0.67, "C141": -0.13, "H149": 0.01}, "homo_lumo_gap_eV": {"r²SCAN+rVV10": 3.69}}, "the bound molecule": {"bonded_neighbours_Å": {"Co85": "H149 1.74, C141 2.21, 9 Co at 2.38 to 2.57", "Ru113": "10 C at 2.14 to 2.28", "C141": "H149 1.15, C140 1.47, C142 1.48, Ru113 2.16, Co85 2.21, Co88 2.25", "H149": "C141 1.15, Co85 1.74"}, "bader_charges_e": {"Co85": 0.02, "Ru113": 0.72, "C141": -0.33, "H149": 0.02, "sum over the atoms from the gas": -0.12}, "moments_muB": {"cell": 200.2, "Co85": 1.6, "Ru113": 0.01, "C141": -0.01, "H149": -0.01}, "work_function_eV": 3.57, "dipole_e_Å": 1.29}}, "vibrations": {"method": "r²SCAN+rVV10, harmonic, with imaginary wavenumbers written as negative", "moving_atoms": "C16H22Ru", "zero_point_energy_less_the_reactants_eV": -0.11, "wavenumbers_per_cm": [3190, 3176, 3166, 3132, 3119, 3103, 3091, 3090, 3083, 3078, 3074, 3062, 3056, 3038, 3021, 3005, 2994, 2850, 2840, 2777, 2764, 2383, 1541, 1509, 1498, 1492, 1484, 1482, 1474, 1467, 1464, 1456, 1439, 1402, 1401, 1398, 1390, 1388, 1375, 1375, 1348, 1343, 1332, 1309, 1303, 1294, 1246, 1228, 1227, 1213, 1201, 1172, 1166, 1150, 1150, 1132, 1098, 1079, 1065, 1046, 1017, 1010, 996, 993, 965, 957, 943, 933, 927, 923, 898, 896, 879, 866, 843, 832, 815, 813, 786, 769, 695, 671, 643, 585, 576, 559, 510, 504, 445, 443, 436, 427, 401, 388, 384, 361, 334, 320, 302, 276, 243, 225, 219, 188, 180, 162, 153, 137, 114, 99, 76, 65, 50, 41, 24, 21, 12]}, "positions_Å": "Co85 -4.20 8.28 12.00; Co88 -1.89 9.16 12.09; Ru113 -3.58 9.05 15.91; C114 -8.00 7.49 15.96; C115 -6.54 7.33 15.55; C116 -6.13 5.86 15.55; C117 -5.65 8.22 16.38; C118 -4.69 7.73 17.30; C119 -3.86 8.61 18.05; C120 -3.96 10.02 17.88; C121 -3.08 10.95 18.64; C122 -4.91 10.52 16.95; C123 -5.70 9.63 16.18; H124 -8.16 7.14 16.98; H125 -8.64 6.91 15.29; H126 -8.32 8.54 15.90; H127 -6.46 7.69 14.50; H128 -6.25 5.41 16.54; H129 -6.77 5.30 14.86; H130 -5.10 5.72 15.22; H131 -4.55 6.67 17.41; H132 -3.13 8.21 18.74; H133 -2.89 11.86 18.07; H134 -2.13 10.48 18.88; H135 -3.56 11.24 19.58; H136 -4.97 11.58 16.76; H137 -6.36 10.03 15.41; C138 -0.59 9.35 15.28; C139 -0.89 7.86 15.09; C140 -2.36 7.64 14.86; C141 -3.07 8.49 13.89; C142 -2.78 9.93 14.13; C143 -1.86 10.16 15.22; H144 0.12 9.70 14.50; H145 -0.09 9.53 16.24; H146 -0.29 7.44 14.26; H147 -0.59 7.28 15.97; H148 -2.69 6.60 14.88; H149 -4.18 8.22 13.74; H150 -3.56 10.70 13.91; H151 -1.78 11.19 15.54"}, "reactions": [{"sort": "scission of its Ru–chd bond", "equation": "Ru(cymene)(chd) → Ru(cymene)* + chd*", "reacting_bonds": {"where_the_path's_search_began": "over one Co atom", "bonds_to_break": ["Ru113–C140", "Ru113–C141", "Ru113–C142", "Ru113–C143"], "pairs_that_the_search_drew_together": ["Ru113–Co85", "C141–Co85"]}, "outcome": "Two saddles were found on the path. The product has a lower form, which a learned potential found and DFT relaxed, and the way to it wasn't calculated. The reaction energy is that form's.", "values": [{"quantity": "barrier, from the bound molecule to the highest saddle", "eV": {"optB88-vdW": 0.89, "rev-vdW-DF2": 0.99}}, {"quantity": "energy of the highest saddle, from the reactants apart", "eV": {"optB88-vdW": -0.31, "rev-vdW-DF2": -0.16, "RPBE": 2.12}}, {"quantity": "reaction energy with all the products on the surface, from the reactants apart", "eV": {"r²SCAN+rVV10": -3.16, "optB88-vdW": -2.76, "rev-vdW-DF2": -2.67, "RPBE": 0.07}}], "states": [{"state": "the path's start", "is": "a minimum", "energy_eV": -0.99, "lengths_Å": {"Ru113–C140": 2.16, "Ru113–C141": 2.12, "Ru113–C142": 2.16, "Ru113–C143": 2.19, "Ru113–Co85": 3.25, "C141–Co85": 2.25}, "bonded_neighbours_Å": {"Co85": "H149 1.75, C141 2.25, 9 Co at 2.47 to 2.70", "Ru113": "10 C at 2.12 to 2.31", "C140": "H148 1.09, C141 1.43, C139 1.51, Ru113 2.16", "C141": "H149 1.17, C140 1.43, C142 1.44, Ru113 2.12, Co85 2.25", "C142": "H150 1.09, C143 1.41, C141 1.44, Ru113 2.16", "C143": "H151 1.09, C142 1.41, C138 1.51, Ru113 2.19"}, "bader_charges_e": {"Co85": 0.13, "Ru113": 0.68, "C140": -0.1, "C141": -0.28, "C142": -0.1, "C143": -0.09, "sum over the atoms from the gas": 0.12}, "moments_muB": {"cell": 200.7, "Co85": 1.78, "Ru113": 0.1, "C140": 0.0, "C141": 0.01, "C142": 0.0, "C143": 0.0}, "work_function_eV": 3.45, "dipole_e_Å": 1.39, "other_bonds_since_the_reactants": "Co85–H149 formed"}, {"state": "saddle 1", "is": "a saddle", "lengths_Å": {"Ru113–C140": 2.16, "Ru113–C141": 2.09, "Ru113–C142": 2.33, "Ru113–C143": 2.8, "Ru113–Co85": 3.01, "C141–Co85": 2.03}, "imaginary_wavenumber_per_cm": 187, "bonded_neighbours_Å": {"Co85": "H149 1.68, C141 2.03, 9 Co at 2.44 to 2.62", "Ru113": "9 C at 2.09 to 2.35", "C140": "H148 1.09, C141 1.43, C139 1.51, Ru113 2.16", "C141": "H149 1.25, C140 1.43, C142 1.46, Co85 2.03, Ru113 2.09", "C142": "H150 1.09, C143 1.37, C141 1.46, Ru113 2.33", "C143": "H151 1.09, C142 1.37, C138 1.49"}, "bader_charges_e": {"Co85": 0.1, "Ru113": 0.6, "C140": -0.1, "C141": -0.31, "C142": -0.09, "C143": -0.05, "sum over the atoms from the gas": 0.13}, "moments_muB": {"cell": 200.91, "Co85": 1.55, "Ru113": 0.35, "C140": -0.01, "C141": 0.01, "C142": -0.02, "C143": 0.14}, "work_function_eV": 3.21, "dipole_e_Å": 1.58, "other_bonds_since_the_reactants": "Co85–H149 formed"}, {"state": "intermediate 1", "is": "a minimum", "energy_eV": -1.71, "lengths_Å": {"Ru113–C140": 2.09, "Ru113–C141": 2.12, "Ru113–C142": 3.15, "Ru113–C143": 3.82, "Ru113–Co85": 2.78, "C141–Co85": 2.2}, "bonded_neighbours_Å": {"Co85": "H149 1.68, C141 2.20, 9 Co at 2.43 to 2.60, Ru113 2.78", "Ru113": "8 C at 2.09 to 2.37, Co97 2.51, Co92 2.75, Co85 2.78", "C140": "H148 1.16, C141 1.45, C139 1.52, Ru113 2.09, Co92 2.36", "C141": "H149 1.20, C140 1.45, C142 1.47, Ru113 2.12, Co85 2.20", "C142": "H150 1.09, C143 1.34, C141 1.47", "C143": "H151 1.09, C142 1.34, C138 1.50"}, "bader_charges_e": {"Co85": 0.11, "Ru113": 0.45, "C140": -0.22, "C141": -0.26, "C142": -0.02, "C143": -0.04, "sum over the atoms from the gas": -0.16}, "moments_muB": {"cell": 201.08, "Co85": 1.71, "Ru113": 0.2, "C140": 0.03, "C141": 0.02, "C142": -0.01, "C143": 0.01}, "work_function_eV": 3.55, "dipole_e_Å": 1.31, "other_bonds_since_the_reactants": "Co85–H149, Co92–Ru113, Co92–C140, Co92–H148 and Co97–Ru113 formed"}, {"state": "saddle 2", "is": "a saddle", "energy_eV": -1.03, "lengths_Å": {"Ru113–C140": 2.59, "Ru113–C141": 2.84, "Ru113–C142": 3.95, "Ru113–C143": 4.58, "Ru113–Co85": 2.46, "C141–Co85": 3.4}, "imaginary_wavenumber_per_cm": 60, "bonded_neighbours_Å": {"Co85": "9 Co at 2.39 to 2.49, Ru113 2.46", "Ru113": "C123 2.18, C122 2.20, C119 2.27, C117 2.27, C118 2.28, C120 2.28, Co85 2.46, Co97 2.69", "C140": "H148 1.10, C141 1.36, C139 1.50", "C141": "H149 1.09, C140 1.36, C142 1.45", "C142": "H150 1.08, C143 1.34, C141 1.45", "C143": "H151 1.09, C142 1.34, C138 1.50"}, "bader_charges_e": {"Co85": -0.08, "Ru113": 0.35, "C140": -0.13, "C141": -0.07, "C142": -0.02, "C143": -0.04, "sum over the atoms from the gas": 0.23}, "moments_muB": {"cell": 200.62, "Co85": 1.75, "Ru113": 0.36, "C140": 0.0, "C141": -0.01, "C142": 0.0, "C143": 0.0}, "work_function_eV": 3.46, "dipole_e_Å": 1.37, "other_bonds_since_the_reactants": "Co97–Ru113 formed"}, {"state": "the path's end", "is": "a minimum", "energy_eV": -2.58, "lengths_Å": {"Ru113–C140": 4.27, "Ru113–C141": 4.51, "Ru113–C142": 5.66, "Ru113–C143": 6.18, "Ru113–Co85": 2.39, "C141–Co85": 3.84}, "bonded_neighbours_Å": {"Co85": "9 Co at 2.38 to 2.62, Ru113 2.39", "Ru113": "C123 2.24, C122 2.25, C118 2.26, C119 2.26, C117 2.29, C120 2.29, Co85 2.39, Co97 2.39, Co92 2.41", "C140": "H148 1.11, C141 1.45, C139 1.53, Co104 2.05", "C141": "H149 1.13, C140 1.45, C142 1.47, Co104 2.10, Co109 2.25", "C142": "H150 1.09, C143 1.34, C141 1.47", "C143": "H151 1.08, C142 1.34, C138 1.50"}, "bader_charges_e": {"Co85": -0.03, "Ru113": 0.12, "C140": -0.22, "C141": -0.25, "C142": -0.04, "C143": -0.04, "sum over the atoms from the gas": -0.38}, "moments_muB": {"cell": 201.44, "Co85": 1.86, "Ru113": 0.56, "C140": -0.03, "C141": -0.02, "C142": 0.0, "C143": -0.01}, "work_function_eV": 3.62, "dipole_e_Å": 1.24, "other_bonds_since_the_reactants": "Co92–Ru113, Co97–Ru113, Co104–C140, Co104–C141, Co109–C141 and Co109–H149 formed"}, {"state": "the settled product", "bonded_neighbours_Å": {"Co85": "Ru113 2.40, 9 Co at 2.41 to 2.60", "Ru113": "C123 2.24, C122 2.25, C119 2.26, C118 2.26, C120 2.29, C117 2.29, Co92 2.39, Co97 2.40, Co85 2.40", "C140": "H148 1.09, C141 1.42, C139 1.52, Co104 2.17", "C141": "H149 1.09, C140 1.42, C142 1.45, Co104 2.01", "C142": "H150 1.11, C143 1.43, C141 1.45, Co109 2.26, Co108 2.27", "C143": "H151 1.09, C142 1.43, C138 1.51, Co108 2.05"}, "bader_charges_e": {"Co85": -0.04, "Ru113": 0.12, "C140": -0.18, "C141": -0.15, "C142": -0.21, "C143": -0.13}, "moments_muB": {"cell": 201.1, "Co85": 1.84, "Ru113": 0.54, "C140": -0.01, "C141": -0.04, "C142": -0.01, "C143": -0.06}, "work_function_eV": 3.55, "dipole_e_Å": 1.3}], "vibrations_at_its_top": {"method": "r²SCAN+rVV10, harmonic, with imaginary wavenumbers written as negative", "moving_atoms": "C16H22Ru", "zero_point_energy_less_the_reactants_eV": -0.19, "wavenumbers_per_cm": [3183, 3171, 3129, 3113, 3103, 3089, 3083, 3079, 3076, 3075, 3072, 3049, 3042, 3041, 3013, 3009, 3003, 3002, 2988, 2981, 2855, 1551, 1526, 1509, 1497, 1491, 1487, 1483, 1474, 1473, 1469, 1461, 1447, 1439, 1405, 1403, 1400, 1398, 1387, 1376, 1371, 1347, 1335, 1311, 1294, 1287, 1284, 1254, 1240, 1226, 1218, 1192, 1172, 1157, 1151, 1124, 1104, 1087, 1062, 1042, 1025, 1018, 989, 988, 969, 967, 950, 927, 923, 905, 898, 895, 869, 864, 836, 814, 797, 789, 752, 696, 685, 648, 627, 610, 559, 539, 526, 503, 439, 413, 400, 374, 356, 339, 323, 301, 276, 261, 246, 225, 193, 189, 182, 175, 154, 135, 124, 107, 92, 82, 71, 60, 45, 25, 22, 21, -233]}, "positions_Å": {"saddle 1": "Co85 -4.19 8.36 12.30; Ru113 -3.50 9.62 14.95; C114 -5.43 13.81 15.84; C115 -5.56 12.33 15.48; C116 -6.75 11.70 16.18; C117 -4.24 11.63 15.69; C118 -3.96 10.74 16.77; C119 -2.66 10.20 16.94; C120 -1.62 10.45 16.01; C121 -0.27 9.83 16.16; C122 -1.89 11.35 14.96; C123 -3.18 11.92 14.82; H124 -5.21 13.93 16.91; H125 -6.36 14.33 15.61; H126 -4.63 14.30 15.27; H127 -5.75 12.28 14.39; H128 -6.68 11.81 17.27; H129 -7.66 12.19 15.85; H130 -6.84 10.64 15.94; H131 -4.74 10.47 17.47; H132 -2.48 9.52 17.76; H133 0.20 9.68 15.18; H134 -0.34 8.86 16.66; H135 0.38 10.47 16.76; H136 -1.10 11.61 14.26; H137 -3.35 12.64 14.03; C138 -4.38 7.37 17.19; C139 -5.63 7.89 16.47; C140 -5.34 8.51 15.13; C141 -4.40 7.88 14.25; C142 -3.24 7.31 14.93; C143 -3.21 7.19 16.30; H144 -4.59 6.40 17.66; H145 -4.11 8.02 18.03; H146 -6.33 7.06 16.30; H147 -6.17 8.59 17.11; H148 -6.20 8.95 14.64; H149 -4.92 7.24 13.30; H150 -2.39 6.96 14.34; H151 -2.28 6.85 16.75"}}], "other_sorts_that_were_searched": [{"sort": "scission of one of its C–H bonds", "equation": "Ru(cymene)(chd) → C₁₆H₂₁Ru* + H*, by C–H scission", "outcome": "Its path starts from a molecule that has already opened or lost a ligand, so it gives no barrier for the whole molecule."}, {"sort": "scission of its Ru–cymene bond", "equation": "Ru(cymene)(chd) → Ru(chd)* + cymene*", "outcome": "Its path starts from a molecule that has already opened or lost a ligand, so it gives no barrier for the whole molecule."}], "rates": {"about": "Rates are by transition-state theory, from each named method's energies on r²SCAN+rVV10's structures, with a value for each temperature. The spread is the range of the methods' logarithms. rev-vdW-DF2 and optB88-vdW are close kin, so their agreement shows little. Gases are ideal, with their translation, rigid rotation, symmetry number and spin. Calculated vibrations are r²SCAN+rVV10's harmonic ones, of the whole molecule and of the surface's light atoms that it engages. A small imaginary one counts as real, and any under 50 cm⁻¹ is raised to that. Every site is taken to cover 0.2 nm², to match the calculated one, to ignore its neighbours and to trap each molecule that strikes it while it's empty. Desorption follows from that by detailed balance. “At once” marks a constant over kT/h, about 10¹³ s⁻¹, where this theory fails and no spread is given. A reaction's rate is how fast an unreacted site is converted for good, if that were its only reaction. A product can fall back until its by-product leaves, or until a further step uses it up, which is assumed to take a second. Only the time that a site spends unreacted is counted, so a rate can exceed that step's. The rate includes the wait for a molecule, so it can't exceed the collisions, and methods that all reach that limit may still differ on the barrier. Tunnelling, other conformers and a weakly bound molecule's free gliding are left out, so the spread isn't the whole error. These are single steps on an ideal face, and not rates of growth.", "celsius": [150, 250, 350, 450], "gas_pressure_Pa": 10, "log10_collisions_with_a_site_per_second": [4.2, 4.1, 4.1, 4.0], "the_whole_molecule": {"vibrations": "calculated", "entropy_of_adsorption_J_per_mol_K_at_250_C_and_1_bar": -209, "desorption": {"log10_prefactor_per_second_at_250_C": 18.8, "arrhenius_activation_energy_eV_at_250_C": {"r²SCAN+rVV10": 1.52, "rev-vdW-DF2": 1.17, "optB88-vdW": 1.23}, "log10_rate_constant_per_second": {"r²SCAN+rVV10": [0.7, 4.2, 6.5, 8.2], "rev-vdW-DF2": [4.9, 7.6, 9.3, 10.6], "optB88-vdW": [4.2, 7.0, 8.9, 10.2], "spread": [4.2, 3.4, 2.8, 2.4]}}, "log10_share_of_sites_taken_if_it_did_not_react": {"r²SCAN+rVV10": [0.0, -0.3, -2.4, -4.1], "rev-vdW-DF2": [-0.8, -3.4, -5.3, -6.6], "optB88-vdW": [-0.3, -2.9, -4.8, -6.2], "spread": [0.8, 3.1, 2.9, 2.5]}}, "reactions": [{"equation": "Ru(cymene)(chd) → Ru(cymene)* + chd*", "vibrations": "calculated", "over_its_transition_state_from_the_bound_molecule": {"log10_prefactor_per_second_at_250_C": 13.8, "arrhenius_activation_energy_eV_at_250_C": {"r²SCAN+rVV10": 1.03, "rev-vdW-DF2": 0.96, "optB88-vdW": 0.86}, "log10_rate_constant_per_second": {"rev-vdW-DF2": [2.4, 4.6, 6.1, 7.2], "optB88-vdW": [3.6, 6.9, 7.8]}}, "log10_reverse_rate_constant_per_second": {"rev-vdW-DF2": [-16.1, -10.6, -6.8, -4.0], "optB88-vdW": [-15.3, -9.9, -6.2, -3.5]}, "log10_chance_that_a_colliding_molecule_reacts_before_it_leaves": {"r²SCAN+rVV10": [-0.1, -0.4], "rev-vdW-DF2": [-2.4, -2.9, -3.2, -3.4], "optB88-vdW": [-0.7, -2.0, -2.4]}, "log10_rate_per_site_per_second": {"r²SCAN+rVV10": [3.5], "rev-vdW-DF2": [1.7, 1.2, 0.8, 0.6], "optB88-vdW": [3.2, 2.6, 2.0, 1.7]}}]}, "notes_on_the_results": {"doubts": ["The lowest pose, at -2.58 eV in r²SCAN+rVV10, has one of the molecule's own bonds open. It isn't taken as the bound molecule, as a reaction's path opens such a bond on its way. That can be easy, and a molecule that settles in that pose is held more firmly, and may face higher barriers, than is given.", "No result was reached for scission of one of its C–H bonds, which might be fast.", "No result was reached for scission of its Ru–cymene bond, which might be fast."]}, "run_times": ["placing of the adsorbate's starts, by geometry alone: 11 s on 4 vCPUs (Intel Xeon).", "relaxations with a learned potential, and not DFT, 2 runs (151 atoms): 3 to 42 s each on one shared H100.", "anneals by molecular dynamics, and relaxations with a learned potential, and not DFT, 5 runs (151 atoms): 39 to 61 s each on one shared H100.", "search for poses with the learned potential PET-MAD-S 1.6.0 and D3 (151 atoms): 1,314 s on 16 vCPUs (Intel Xeon).", "search for poses with the learned potential PET-OMat-S 1.0.0 and D3 (151 atoms): 866 s on 16 vCPUs (Intel Xeon).", "r²SCAN+rVV10 relaxation in our DFT code, with the learned potential PET-OMat choosing the steps, 12 runs (112 to 151 atoms): 457 to 3,802 s each on 60 vCPUs (AMD EPYC, Intel Xeon).", "r²SCAN+rVV10 single point in our DFT code, with a search for lower electronic states, 30 runs (112 to 151 atoms): 385 to 1,894 s each on 60 vCPUs (AMD EPYC, Intel Xeon).", "r²SCAN+rVV10 relaxation of a molecule in our DFT code, with the learned potential PET-MAD choosing the steps (39 atoms): 65 s on 16 vCPUs (AMD EPYC).", "r²SCAN+rVV10 single point of a molecule in our DFT code, with a search for lower electronic states (39 atoms): 84 s on 16 vCPUs (AMD EPYC).", "search for the step's paths with the learned potential PET-OMat and D3(BJ), 3 runs (151 atoms): 858 to 5,283 s each on 32 vCPUs (AMD EPYC, Intel Xeon).", "r²SCAN+rVV10 search for saddles and their ends in our DFT code, with the learned potential PET-OMat choosing the steps, 10 runs (151 atoms): 9,740 to 27,060 s each on 60 vCPUs (AMD EPYC, Intel Xeon).", "rev-vdW-DF2 single point in our DFT code, with a search for lower electronic states, 5 runs (112 to 151 atoms): 175 to 468 s each on 60 vCPUs (AMD EPYC).", "optB88-vdW single point in our DFT code, with a search for lower electronic states, 5 runs (112 to 151 atoms): 250 to 880 s each on 60 vCPUs (AMD EPYC, Intel Xeon).", "RPBE single point in our DFT code, with a search for lower electronic states, 5 runs (112 to 151 atoms): 291 to 751 s each on 60 vCPUs (AMD EPYC, Intel Xeon).", "rev-vdW-DF2 single point of a molecule in our DFT code, with a search for lower electronic states (39 atoms): 52 s on 16 vCPUs (AMD EPYC).", "optB88-vdW single point of a molecule in our DFT code, with a search for lower electronic states (39 atoms): 57 s on 16 vCPUs (Intel Xeon).", "RPBE single point of a molecule in our DFT code, with a search for lower electronic states (39 atoms): 25 s on 16 vCPUs (AMD EPYC).", "rev-vdW-DF2 single points on 6 structures in our DFT code, with a search for lower electronic states (151 atoms): 1,945 s on 60 vCPUs (AMD EPYC).", "optB88-vdW single points on 6 structures in our DFT code, with a search for lower electronic states (151 atoms): 3,108 s on 60 vCPUs (AMD EPYC).", "RPBE single points on 6 structures in our DFT code, with a search for lower electronic states (151 atoms): 1,584 s on 60 vCPUs (AMD EPYC).", "rev-vdW-DF2 single points on 3 structures in our DFT code, with a search for lower electronic states (151 atoms): 749 s on 60 vCPUs (AMD EPYC).", "optB88-vdW single points on 3 structures in our DFT code, with a search for lower electronic states (151 atoms): 1,381 s on 60 vCPUs (AMD EPYC).", "RPBE single points on 3 structures in our DFT code, with a search for lower electronic states (151 atoms): 763 s on 60 vCPUs (AMD EPYC).", "rev-vdW-DF2 single points on 7 structures in our DFT code, with a search for lower electronic states (151 atoms): 7,445 s on 60 vCPUs (Intel Xeon).", "optB88-vdW single points on 7 structures in our DFT code, with a search for lower electronic states (151 atoms): 4,034 s on 60 vCPUs (AMD EPYC).", "RPBE single points on 7 structures in our DFT code, with a search for lower electronic states (151 atoms): 2,880 s on 60 vCPUs (AMD EPYC).", "rev-vdW-DF2 single points on 5 structures in our DFT code, with a search for lower electronic states (151 atoms): 2,474 s on 60 vCPUs (AMD EPYC).", "optB88-vdW single points on 5 structures in our DFT code, with a search for lower electronic states (151 atoms): 1,401 s on 60 vCPUs (AMD EPYC).", "RPBE single points on 5 structures in our DFT code, with a search for lower electronic states (151 atoms): 1,279 s on 60 vCPUs (AMD EPYC).", "r²SCAN+rVV10 force constants by finite differences in our DFT code, 24 runs (151 atoms): 2,492 to 4,293 s each on 60 vCPUs (AMD EPYC, Intel Xeon).", "r²SCAN+rVV10 force constants by finite differences in our DFT code (39 atoms): 1,581 s on 16 vCPUs (AMD EPYC)."]}